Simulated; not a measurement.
{"formula": "Fe2RhGe", "space_group": "F-43m", "property": "magnetocrystalline anisotropy and orbital moments", "method": {"name": "r²SCAN with spin–orbit coupling, by second variation with a local stand-in for r²SCAN's exchange–correlation kernel in the spins' response", "program": "dft", "known_error": "We haven't tested its orbital moments against measurements."}, "notes": ["Orbital moments are means over a site's atoms, within atomic spheres, in second variation, and positive where parallel to the atom's spin.", "The finest k-mesh has 729 points, with 41 empty bands and a smearing of 0.1 eV.", "An element's sites are numbered as they come in the structure.", "The remaining notes are on the crystal's structure and ground state.", "r²SCAN puts the magnetic metals Cr, Fe and Co too low in energy beside many of their compounds, so one that has been made can seem unstable, most of all where that element is among its competing phases.", "r²SCAN can give a metal moments that are too large, or that the real one lacks, and can choose the wrong order."], "values": {"anisotropy_constant_MJ_per_m3": null, "spin_magnetisation_T": 1.28, "orbital_moments_μB": {"spins along a": {"Fe1": 0.032, "Fe2": 0.044, "Rh": 0.015}}}, "structure": {"cell": {"a": 5.879}, "sites": [["Fe", "4a", 0, 0, 0], ["Fe", "4c", 0.25, 0.25, 0.25], ["Rh", "4b", 0.5, 0.5, 0.5], ["Ge", "4d", 0.75, 0.75, 0.75]], "relaxed_in": "r²SCAN", "starting_structure": "a calculated one from the Open Quantum Materials Database"}, "ground_state": {"method": "r²SCAN", "program": "dft", "energy_above_hull_meV_per_atom": 62, "magnetic_order": "ferromagnetic"}, "notes_on_the_results": {"notes": ["Spin–orbit coupling is added to the collinear state by second variation. In r²SCAN the spin moments within atomic spheres are Fe1 2.35, Fe2 3.03, Rh 0.42, Ge −0.04 μB.", "The crystal and its order are cubic, so to second order in the coupling no direction is favoured. The fourth-order constant that is left isn't calculated. In a metal it is usually some hundredths of a MJ/m³, but can be much more where an atom has a large orbital moment."]}, "run_times": {"this_property": ["r²SCAN single point with force-theorem magnetic anisotropy (4 atoms, 9×9×9 k-mesh, spin-polarised): 34 s on 4 vCPUs (Intel Xeon)."]}}